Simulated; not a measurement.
{"formula": "RbNpPo2", "space_group": "R-3m", "property": "band gap", "method": {"name": "HSE06, without phonons or spin–orbit coupling", "program": "dft", "known_error": "We have no test on such magnets, and in our tests on four magnetic dioxides of actinides HSE06 missed the measured gap by 0.3 eV on average."}, "notes": ["Whether the gap is direct is judged in the zone of the magnetic cell, which is twice as large as the crystal's primitive cell and folds its bands.", "Spin–orbit coupling, which is left out, may narrow this gap.", "In our tests on 27 insulators with polonium, it took 0.7 eV off the gap in the median, and up to 1.5.", "HSE06 with spin–orbit coupling isn't set up here for magnets.", "The remaining notes are on the crystal's structure and ground state.", "Three compounds that might be among its lowest competing phases, Np₅Po₃ (structure by analogy, space group P6_3/mcm, with 16 atoms in its primitive cell), Np₃Po₄ (structure by analogy, space group I-43d, with 14 atoms in its primitive cell) and Np₂Po₃ (structure by analogy, space group I-42d, with 40 atoms in its primitive cell), went uncalculated, so the energy above the hull may be too low.", "Nearly all the compounds of Po from which the hull is built are copies of like elements' compounds, so a missing competing phase is likelier than usual.", "A partly filled 5f shell has several states in r²SCAN, and a calculation can end in one that is up to 0.1 eV per atom above the lowest, with another gap and another ranking of the magnetic orders.", "The ground state's moments on neptunium are the spins alone, without the orbital moments that spin–orbit coupling brings. The real moments on neptunium, and their order, may be quite different, or they may vanish.", "r²SCAN+rVV10 can choose the wrong magnetic order, or give one to a crystal that really has none."], "caution": "Some of these results are doubtful; see the notes after them.", "values": {"band_gap_eV": 1.63, "gap_type": "direct", "least_direct_gap_eV": 1.63, "band_gap_with_spin_orbit_eV": null}, "structure": {"cell": {"a": 4.713, "c": 25.816}, "sites": [["Rb", "3a", 0, 0, 0], ["Np", "3b", 0, 0, 0.5], ["Po", "6c", 0, 0, 0.2364]], "relaxed_in": "r²SCAN+rVV10", "starting_structure": "a guess, made by putting other elements into another crystal's structure, with its cell estimated from like compounds, by learned potentials and a fit to DFT's volumes"}, "ground_state": {"method": "r²SCAN+rVV10", "program": "dft", "energy_above_hull_meV_per_atom": 0, "band_gap_eV": 1.13, "magnetic_order": "antiferromagnetic"}, "notes_on_the_results": {"notes": ["HSE06's state is the lower of two that were found with the d or f orbitals filled differently, by 14 meV per atom.", "The remaining notes are on the crystal's structure and ground state.", "In its magnetic order, a distortion strains the crystal by up to 0.3%, which is averaged out in the structure that is given."]}, "run_times": {"this_property": ["HSE06 single point with band energies, 2 runs (8 atoms, 30 k-points, bands at 8 k-points, spin-polarised): 14 to 26 min each on 16 vCPUs (Intel Xeon).", "PBEsol+U single point, with its SCF unconverged (8 atoms, 12 k-points, spin-polarised): 40 s on 4 vCPUs (Intel Xeon).", "PBEsol+U single point, 2 runs (8 atoms, 12 k-points, spin-polarised): 8 s to 2.1 min each on 4 vCPUs (Intel Xeon).", "PBEsol+U search for the lowest filling of the orbitals (8 atoms, 12 k-points, spin-polarised, light settings): 2.1 min on 4 vCPUs (Intel Xeon).", "Together these used 11 vCPU-hours."]}}